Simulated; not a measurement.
{"material": "amorphous SiO₂/largely crystalline HfO₂ with an oxide layer of 75% Sc and 25% Ga", "family": "dipole layers between amorphous silica and largely crystalline hafnia", "design": {"dopant": "Ga", "codopant": "Sc", "share": 75}, "added_cations_1e14_per_cm2": {"Ga": 1.81, "Sc": 5.44}, "method": "Learned potentials made this structure. NEP89 quenched the two films, and PET-MAD relaxed them, and then, with every mass set to 25 u, melted the middle of the stack at 5000 K, held it at 3200 K for 4.5 ps, cooled it to 1400 K in 9 ps and then to 100 K, and relaxed it. r²SCAN at 500 eV (PAW, Γ point, dipole correction) then relaxed it for up to 12 steps, towards 0.12 eV/Å. Atoms tagged 0 stayed where the potentials put them, and those tagged 2 moved as one body. The undoped stacks' and crystalline oxides' values were calculated beforehand in the DFT code, with the same PAW files. A threshold shift is the vacuum step of a blank, which is the same stack with a layer of HfO₂, less this stack's.", "check_against_measurements": "This method missed its check: for six elements, differences between mean shifts were 0.32 V off, where 0.25 was allowed and predicting no change gives 0.44. That supports a large change's direction, and not its size. The other quantities are unchecked. No measured shift was compared for Ga. Measured with Sc alone, in other stacks: −0.05 V for a whole film of its oxide, with fixed charge taken out (Adachi et al., ECS Transactions 11(4), 157, 2007).", "limits": "There is no silicon channel, gate metal or fixed charge, and the layer was put at the interface by hand. The potentials have no explicit long-range electrostatics. PET-MAD's energies favour large dipoles more than r²SCAN's do, so it probably exaggerates differences between layers. The slab's free faces can set its gap. The melt's height is fixed by an assumed volume for each oxide, which the added thickness mostly repeats.", "note": "This is one small glass. Its step scatters from glass to glass by 0.6 to 1.2 V, depending on the layer, so only the mean of many is a prediction. A state's shares are as the DFT code divides it among the atoms, and another division would give other shares.", "zero_of_the_shifts": "The blank only adds HfO₂ to HfO₂, which should shift nothing, yet its vacuum step lies 0.26 ± 0.05 V from that of the stack with no layer, for an unknown cause. So the zero of these shifts is unsure by about that much, and those from the blank were mostly more negative than the measured ones. This layer's mean shift is negative from the blank and positive from the stack with no layer, so the calculation doesn't show which way it moves a threshold.", "threshold_shift_of_all_cells_V": {"mean": -0.206, "standard_error": 0.065, "cells": 125, "mean_from_the_stack_with_no_layer": 0.062}, "r2SCAN": {"vacuum_step_hafnia_less_silica_eV": -1.79, "slab_gap_eV": 3.922, "highest_filled_state_shares": {"O": 0.93, "Si": 0.0, "Hf": 0.03, "Sc": 0.03, "Ga": 0.0}, "lowest_empty_state_shares": {"O": 0.4, "Si": 0.0, "Hf": 0.59, "Sc": 0.01, "Ga": 0.0}, "threshold_shift_V": 0.164, "largest_force_left_eV_per_angstrom": 0.099, "dopants": {"Ga": {"effective_coordination_number": 4.26, "oxygen_bond_angstrom": 1.853, "share_of_its_oxygens_on_Si": 0.44, "share_of_its_oxygens_on_Hf": 0.44}, "Sc": {"effective_coordination_number": 4.98, "oxygen_bond_angstrom": 2.091, "share_of_its_oxygens_on_Si": 0.26, "share_of_its_oxygens_on_Hf": 0.7}}, "Si_O_Si_bridges": 44, "oxygens_on_one_Si": 8, "O_O_bonds": 0}, "structure_from_the_learned_potentials": {"cell_angstrom": [10.5, 10.5, 29.0], "elements": "O Si O O O O O O O O O O O Si Si Si O O Si Si O O O O Si Si O Si Si O Si O Si O O O O Si O Si Si O O O Si O O O O O Si O O O O O O O Si O Si O Si O O Si Si Si Si O O O O Hf O O O Hf O O O Hf O O Hf O O Hf Hf O O Hf O O O O Hf O O O O Hf Hf O Hf O Hf Hf O Hf O O O Hf O O Hf O O Hf O O O Hf Hf O Hf O O O O Hf Hf O O Hf O O O O O Hf O O O Sc Sc Sc O O Ga Sc O O O O Sc O Sc O Ga O O O", "tags": "10011000111011110011001000001110011011000111110101101001111000011100110012112122211122112221111112212122222121121222112122112111221221122111222111111111111111111111", "positions_angstrom": [[0.096, 9.395, 12.09], [8.002, 7.991, 6.18], [7.133, 3.147, 7.551], [7.927, 6.546, 9.619], [0.75, 4.41, 9.752], [8.863, 3.274, 5.644], [6.727, 7.056, 5.794], [1.797, 2.548, 8.63], [2.074, 5.87, 13.909], [4.217, 5.347, 12.526], [8.796, 2.256, 15.252], [3.029, 1.208, 6.716], [1.263, 9.234, 14.369], [10.32, 8.814, 15.189], [6.461, 2.841, 13.027], [7.761, 8.022, 13.973], [7.755, 9.486, 5.519], [6.931, 1.698, 5.294], [4.702, 4.437, 11.283], [3.428, 9.028, 11.651], [6.109, 5.636, 7.926], [7.339, 0.576, 7.655], [9.973, 2.35, 10.589], [2.779, 5.827, 8.532], [5.842, 5.8, 6.339], [6.678, 1.872, 8.422], [9.803, 2.257, 8.099], [6.895, 0.259, 6.096], [4.44, 8.852, 9.572], [6.926, 9.069, 14.95], [2.891, 6.287, 12.607], [10.271, 7.116, 8.311], [10.006, 3.238, 6.781], [9.524, 10.208, 15.016], [5.353, 3.097, 11.881], [5.298, 10.439, 6.098], [5.832, 5.259, 10.473], [8.455, 1.948, 11.033], [10.113, 4.796, 7.226], [2.876, 5.554, 6.932], [8.895, 7.682, 8.97], [7.301, 2.041, 9.889], [7.922, 2.836, 12.297], [9.259, 7.71, 14.651], [9.082, 9.429, 11.546], [6.26, 3.851, 14.313], [8.03, 8.326, 7.765], [3.426, 4.091, 10.346], [1.516, 6.285, 6.347], [8.06, 8.677, 12.523], [1.146, 10.208, 13.005], [4.183, 9.732, 8.264], [6.678, 0.835, 16.501], [0.881, 2.665, 6.131], [4.234, 6.1, 6.209], [9.169, 8.805, 10.072], [4.853, 9.587, 11.013], [2.971, 8.428, 10.177], [2.219, 5.122, 9.92], [3.01, 3.944, 6.739], [10.464, 6.344, 6.888], [6.355, 4.455, 5.524], [4.367, 0.51, 7.302], [6.956, 6.684, 13.668], [0.734, 1.188, 13.367], [6.342, 6.294, 9.366], [2.219, 2.569, 7.05], [7.271, 3.165, 5.938], [0.323, 2.882, 9.312], [5.496, 7.673, 9.333], [9.401, 7.14, 5.881], [5.075, 1.674, 8.204], [7.433, 7.821, 20.113], [9.152, 10.007, 23.278], [0.962, 0.808, 16.457], [0.613, 5.053, 19.394], [5.651, 8.543, 21.884], [9.326, 3.944, 19.694], [2.152, 0.766, 21.698], [2.152, 3.291, 21.886], [7.402, 0.8, 23.653], [2.093, 4.604, 15.428], [9.081, 0.267, 18.113], [2.058, 6.098, 11.208], [7.401, 7.425, 22.174], [3.9, 6.051, 23.645], [5.643, 6.391, 16.339], [3.779, 1.445, 18.153], [2.152, 10.008, 23.279], [3.903, 8.859, 23.705], [9.15, 0.76, 21.695], [5.855, 9.124, 19.805], [7.956, 5.368, 16.118], [7.384, 2.965, 19.897], [3.42, 7.824, 12.721], [8.82, 5.478, 18.581], [7.372, 6.604, 17.684], [3.902, 0.801, 23.649], [2.152, 8.541, 21.887], [7.44, 10.379, 19.889], [5.652, 6.017, 21.693], [2.162, 3.901, 19.748], [3.901, 2.176, 22.178], [9.151, 3.286, 21.889], [5.652, 4.76, 23.274], [7.398, 3.61, 23.704], [3.9, 7.427, 22.176], [0.378, 1.216, 18.341], [7.4, 8.859, 23.701], [4.138, 6.704, 17.789], [5.275, 0.188, 18.638], [0.403, 3.608, 23.704], [0.377, 2.535, 20.114], [5.652, 10.009, 23.278], [9.153, 8.538, 21.886], [0.399, 6.049, 23.654], [9.084, 9.206, 19.56], [3.93, 2.477, 20.062], [9.155, 6.01, 21.693], [2.013, 8.874, 19.707], [2.146, 6.015, 21.695], [3.902, 3.61, 23.704], [0.587, 8.401, 16.556], [0.2, 6.703, 18.046], [0.401, 7.421, 22.179], [6.075, 8.28, 17.973], [5.468, 3.933, 19.561], [2.131, 7.416, 18.378], [0.402, 8.857, 23.706], [7.401, 6.052, 23.645], [9.439, 2.845, 18.002], [2.151, 4.759, 23.277], [7.4, 2.173, 22.179], [0.393, 10.201, 19.736], [8.988, 7.934, 17.961], [0.402, 2.173, 22.178], [5.651, 3.293, 21.884], [5.999, 5.657, 18.771], [3.73, 5.058, 19.485], [0.263, 7.75, 20.049], [5.654, 0.767, 21.697], [9.152, 4.758, 23.278], [0.399, 0.798, 23.65], [3.825, 8.433, 16.574], [5.341, 2.858, 17.821], [2.303, 9.677, 16.315], [5.506, 9.557, 16.491], [7.344, 1.265, 18.39], [0.572, 3.349, 15.218], [2.091, 2.658, 18.178], [6.495, 5.546, 14.959], [7.734, 0.604, 14.867], [3.102, 5.407, 16.909], [6.15, 1.463, 13.836], [8.512, 0.432, 11.548], [4.009, 0.652, 16.247], [9.429, 3.99, 16.242], [2.586, 10.235, 12.279], [5.148, 2.358, 15.544], [0.38, 5.453, 16.554], [0.05, 1.576, 15.001], [3.977, 8.199, 20.033], [2.45, 10.373, 18.368], [3.548, 3.275, 15.202]]}, "structure_after_r2SCAN": {"cell_angstrom": [10.5, 10.5, 29.0], "elements": "O Si O O O O O O O O O O O Si Si Si O O Si Si O O O O Si Si O Si Si O Si O Si O O O O Si O Si Si O O O Si O O O O O Si O O O O O O O Si O Si O Si O O Si Si Si Si O O O O Hf O O O Hf O O O Hf O O Hf O O Hf Hf O O Hf O O O O Hf O O O O Hf Hf O Hf O Hf Hf O Hf O O O Hf O O Hf O O Hf O O O Hf Hf O Hf O O O O Hf Hf O O Hf O O O O O Hf O O O Sc Sc Sc O O Ga Sc O O O O Sc O Sc O Ga O O O", "tags": "10011000111011110011001000001110011011000111110101101001111000011100110012112122211122112221111112212122222121121222112122112111221221122111222111111111111111111111", "positions_angstrom": [[0.116, 9.358, 12.075], [8.002, 7.991, 6.18], [7.133, 3.147, 7.551], [7.926, 6.548, 9.621], [0.755, 4.406, 9.752], [8.863, 3.274, 5.644], [6.727, 7.056, 5.794], [1.797, 2.548, 8.63], [2.074, 5.812, 13.903], [4.232, 5.344, 12.522], [8.785, 2.167, 15.29], [3.029, 1.208, 6.716], [1.258, 9.173, 14.376], [10.33, 8.739, 15.212], [6.452, 2.801, 13.039], [7.797, 7.948, 13.964], [7.755, 9.486, 5.519], [6.931, 1.698, 5.294], [4.712, 4.423, 11.284], [3.423, 9.012, 11.655], [6.109, 5.636, 7.926], [7.339, 0.576, 7.655], [9.966, 2.352, 10.587], [2.779, 5.827, 8.532], [5.842, 5.8, 6.339], [6.678, 1.872, 8.422], [9.803, 2.257, 8.099], [6.895, 0.259, 6.096], [4.433, 8.846, 9.574], [6.945, 8.978, 14.941], [2.895, 6.262, 12.61], [10.271, 7.116, 8.311], [10.006, 3.238, 6.781], [9.52, 10.127, 15.062], [5.344, 3.077, 11.897], [5.298, 10.439, 6.098], [5.845, 5.233, 10.468], [8.454, 1.934, 11.039], [10.113, 4.796, 7.226], [2.876, 5.554, 6.932], [8.895, 7.682, 8.97], [7.3, 2.023, 9.893], [7.911, 2.809, 12.306], [9.288, 7.635, 14.644], [9.098, 9.413, 11.547], [6.249, 3.792, 14.335], [8.03, 8.326, 7.765], [3.434, 4.082, 10.347], [1.516, 6.285, 6.347], [8.091, 8.656, 12.537], [1.144, 10.162, 13.021], [4.183, 9.732, 8.264], [6.674, 0.709, 16.51], [0.881, 2.665, 6.131], [4.234, 6.1, 6.209], [9.162, 8.812, 10.064], [4.849, 9.564, 11.022], [2.957, 8.436, 10.176], [2.23, 5.112, 9.918], [3.01, 3.944, 6.739], [10.464, 6.344, 6.888], [6.355, 4.455, 5.524], [4.367, 0.51, 7.302], [7.013, 6.6, 13.65], [0.703, 1.128, 13.4], [6.342, 6.286, 9.368], [2.219, 2.569, 7.05], [7.271, 3.165, 5.938], [0.321, 2.881, 9.311], [5.48, 7.658, 9.339], [9.401, 7.14, 5.881], [5.075, 1.674, 8.204], [7.44, 7.684, 20.136], [9.158, 9.86, 23.298], [0.969, 0.706, 16.489], [0.62, 4.912, 19.414], [5.657, 8.396, 21.905], [9.338, 3.809, 19.701], [2.158, 0.619, 21.718], [2.158, 3.144, 21.907], [7.408, 0.653, 23.674], [2.097, 4.516, 15.403], [9.085, 0.152, 18.159], [2.071, 6.088, 11.207], [7.407, 7.277, 22.195], [3.906, 5.904, 23.666], [5.676, 6.357, 16.331], [3.785, 1.31, 18.172], [2.158, 9.861, 23.3], [3.909, 8.712, 23.726], [9.156, 0.613, 21.715], [5.862, 8.996, 19.828], [7.972, 5.283, 16.131], [7.384, 2.822, 19.899], [3.409, 7.806, 12.727], [8.824, 5.336, 18.589], [7.382, 6.494, 17.708], [3.908, 0.654, 23.67], [2.158, 8.394, 21.908], [7.444, 10.246, 19.92], [5.658, 5.87, 21.713], [2.168, 3.756, 19.77], [3.908, 2.029, 22.199], [9.158, 3.139, 21.91], [5.658, 4.613, 23.295], [7.405, 3.463, 23.725], [3.906, 7.28, 22.197], [0.39, 1.088, 18.368], [7.407, 8.711, 23.722], [4.146, 6.581, 17.794], [5.278, 0.064, 18.669], [0.409, 3.46, 23.725], [0.388, 2.396, 20.143], [5.659, 9.862, 23.298], [9.159, 8.39, 21.907], [0.405, 5.902, 23.675], [9.094, 9.085, 19.59], [3.936, 2.341, 20.081], [9.161, 5.863, 21.714], [2.025, 8.728, 19.722], [2.152, 5.868, 21.716], [3.908, 3.463, 23.724], [0.602, 8.308, 16.574], [0.21, 6.58, 18.07], [0.407, 7.274, 22.2], [6.102, 8.178, 17.996], [5.467, 3.799, 19.553], [2.14, 7.266, 18.404], [0.408, 8.71, 23.726], [7.407, 5.904, 23.666], [9.493, 2.728, 18.017], [2.157, 4.612, 23.298], [7.406, 2.026, 22.2], [0.409, 10.062, 19.756], [9.001, 7.814, 17.988], [0.408, 2.025, 22.199], [5.658, 3.146, 21.904], [5.996, 5.514, 18.755], [3.731, 4.915, 19.497], [0.27, 7.618, 20.076], [5.66, 0.62, 21.718], [9.158, 4.611, 23.298], [0.406, 0.651, 23.67], [3.822, 8.335, 16.63], [5.326, 2.737, 17.814], [2.317, 9.586, 16.328], [5.521, 9.422, 16.49], [7.332, 1.124, 18.407], [0.584, 3.249, 15.25], [2.103, 2.53, 18.198], [6.526, 5.488, 14.959], [7.73, 0.519, 14.865], [3.159, 5.288, 16.876], [6.155, 1.41, 13.835], [8.534, 0.419, 11.558], [4.01, 0.539, 16.264], [9.446, 3.899, 16.268], [2.588, 10.216, 12.303], [5.119, 2.262, 15.544], [0.416, 5.348, 16.579], [0.042, 1.485, 15.047], [3.985, 8.065, 20.057], [2.462, 10.245, 18.399], [3.527, 3.167, 15.158]]}, "run_times": ["melt and quench of 2 cells with the learned potential PET-MAD, 64 runs (164 atoms): 4,152 to 5,146 s each on 4 vCPUs (AMD EPYC).", "r²SCAN relaxation, 127 runs (164 atoms): 97 to 1,127 s each on 16 vCPUs (AMD EPYC, Intel Xeon).", "HSE06 single point, 4 runs (164 atoms): 407 to 981 s each on 16 vCPUs (AMD EPYC, Intel Xeon)."]}